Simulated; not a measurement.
{"formula": "HfMn6Sn6", "space_group": "P6/mmm", "property": "surface energy and work function", "of": {"face": "(0 0 0 1)", "terminations": ["2 Sn, with Sn at 1.57 Å beneath it as cut", "Sn, with 3 Mn at 0.76 Å beneath it as cut"]}, "method": {"name": "r²SCAN on a slab", "program": "dft", "known_error": "In our r²SCAN tests on four faces of Fe and Ni, work functions were 0.25 to 1.0 eV too low, and Fe's mean surface energy matched measurement; other magnets' are untested."}, "notes": ["The slab was started in the crystal's magnetic order, and no other was tried at the face.", "The surface stress is rough: in our test on one face of a metal, it went from 0.8 to 1.9 N/m with the mesh and the thickness.", "The moments are sizes, for each element's outermost atoms, however deep those lie. Each is within a sphere whose radius is about 0.4 of its atom's shortest bond, so a change in that bond at the face changes the value by that alone.", "The cut breaks 26.3 Sn–Sn (3.14 to 3.57 Å) and 22.5 Mn–Sn (2.82 Å) bonds per nm², for the two new faces together.", "The slab's two sides differ, so its energy and stress are their means, and any pair of numbers is in the order of the terminations.", "The slab is bare and stoichiometric. A learned potential (PET-OMat) chose its cut and starting positions, from which r²SCAN relaxed it, with its middle held. A reconstruction may have been missed, and no other thickness was tried.", "The values leave out spin–orbit coupling.", "The remaining notes are on the crystal's structure and ground state.", "r²SCAN can give a metal moments that are too large, or that the real one lacks, and can choose the wrong order.", "r²SCAN's large moments on Mn made several metals' volumes over 5% too large in our tests."], "structure": {"cell": {"a": 5.544, "c": 9.123}, "sites": [["Hf", "1a", 0, 0, 0], ["Mn", "6i", 0.5, 0, 0.2449], ["Sn", "2c", "1/3", "2/3", 0], ["Sn", "2d", "1/3", "2/3", 0.5], ["Sn", "2e", 0, 0, 0.3279]], "relaxed_in": "r²SCAN", "starting_structure": "a calculated one from the Materials Project", "slab": {"atoms": 26, "thickness_A": 18.2, "surface_cell": {"a": 5.54, "b": 5.54, "gamma": 120.0}}}, "values": {"mean_surface_energy_J_per_m2": 0.81, "work_function_eV": [4.51, 4.63], "mean_tensile_surface_stress_averaged_over_directions_N_per_m": 1.1, "outer_atoms_move_out_from_slab_middle_A": [{"Sn": 0.14}, {"Sn": 0.06}], "moment_within_spheres_of_topmost_atoms_μB": [{"Mn": 3.77}, {"Mn": 3.98}], "their_moment_within_spheres_in_the_crystal_μB": [{"Mn": 3.59}, {"Mn": 3.59}]}, "ground_state": {"method": "r²SCAN", "program": "dft", "energy_above_hull_meV_per_atom": 13, "magnetic_order": "antiferromagnetic"}, "notes_on_the_results": {"notes": ["Another cut of this face gives 0.88 J/m²."]}, "run_times": {"this_property": ["The learned potential PET-OMat, first guess at the structure, which DFT may not use (26 atoms): 10 s on 4 vCPUs (Intel Xeon).", "The learned potential PET-OMat, screening and relaxations of candidate slabs, 3 runs (at most 96 atoms): from 52 s (1 face) to 2.1 min (5 faces) on 16 vCPUs (AMD EPYC), summing to 4.2 min.", "r²SCAN relaxation in a fixed cell, 4 runs (spin-polarised, cell with vacuum): from 5 s (26 atoms, 49 k-points, 4 steps) to 15 s (78 atoms, 14 k-points, 6 steps) on one H100 GPU, summing to 41 s.", "r²SCAN relaxation in a fixed cell (78 atoms, 14 k-points, spin-polarised, cell with vacuum, 6 steps): 5.0 min on 16 vCPUs (AMD EPYC).", "r²SCAN single point, 2 runs (26 atoms, spin-polarised): 1.7 min (400 k-points) and 2.5 min (100 k-points, cell with vacuum) on 4 vCPUs (Intel Xeon 6975P-C).", "r²SCAN single point, 6 runs (spin-polarised): from 2.8 min (52 atoms, 60 k-points, cell with vacuum) to 16 min (78 atoms, 30 k-points, cell with vacuum) on 16 vCPUs, summing to 36 min.", "r²SCAN single point (26 atoms, 420 k-points, spin-polarised): 8 s on one H100 GPU.", "Together these used 12 vCPU-hours and 49 s of an H100.", "These runs were for 5 cuts of its faces together."]}}